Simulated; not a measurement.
{"formula": "Ba2ScAlO5", "space_group": "Cm", "property": "effective masses", "method": {"name": "r²SCAN without spin–orbit coupling or phonons, as the bare bands' conductivity masses, averaged over each edge's carriers at 300 K", "program": "The DFT code and BoltzTraP2 26.3.1", "known_error": "We have no test on bands as narrow as its holes', whose masses depend strongly on the functional, and whose real carriers often hop as small polarons, while in our tests the electrons' masses of 12 semiconductors were 8% off HSE06's."}, "notes": ["A carrier's mass is the harmonic mean over directions.", "The distance to the next band is the least at one k-point, among the states within 0.1 eV of the edge.", "Values are capped at 50 mₑ. A heavier mass is only rough, and the interpolation's noise can make it far too light.", "The remaining notes are on the crystal's structure and ground state.", "The gap in r²SCAN is typically 20 to 30% too narrow, by our tests."], "structure": {"cell": {"a": 10.069, "b": 5.774, "c": 14.472, "beta": 90.61}, "sites": [["Ba", "2a", 0, 0, 0], ["Ba", "2a", 0.0024, 0, 0.2993], ["Ba", "2a", 0.3193, 0, 0.1497], ["Ba", "2a", 0.3504, 0, 0.658], ["Ba", "2a", 0.667, 0, 0.8343], ["Ba", "2a", 0.6768, 0, 0.4601], ["Sc", "2a", 0.008, 0, 0.5373], ["Sc", "2a", 0.3309, 0, 0.9075], ["Sc", "2a", 0.3377, 0, 0.3909], ["Al", "2a", 0.6447, 0, 0.0516], ["Al", "2a", 0.647, 0, 0.2439], ["Al", "2a", 0.9906, 0, 0.7732], ["O", "2a", 0.1653, 0, 0.7881], ["O", "2a", 0.1976, 0, 0.5095], ["O", "2a", 0.489, 0, 0.9925], ["O", "2a", 0.4933, 0, 0.3026], ["O", "2a", 0.9226, 0, 0.6606], ["O", "4b", 0.1182, 0.2871, 0.1475], ["O", "4b", 0.2372, 0.2665, 0.9845], ["O", "4b", 0.242, 0.2673, 0.311], ["O", "4b", 0.4252, 0.2499, 0.8236], ["O", "4b", 0.4386, 0.2415, 0.4714]], "relaxed_in": "r²SCAN", "starting_structure": "a calculated one from the Alexandria database"}, "values": {"electron_mass_mₑ": 0.8, "electron_masses_by_direction_mₑ": {"at 3° from a": 0.66, "along b": 0.79, "at 3° from the normal to the ab plane": 1.0}, "electron_density_of_states_mass_mₑ": 0.75, "effective_density_of_conduction_states_at_300_K_per_cm3": 1.6e+19, "conduction_bottom_at": "Γ", "distance_to_the_next_conduction_band_eV": 0.26, "hole_mass_mₑ": 3.2, "hole_masses_by_direction_mₑ": {"along b": 1.1, "along a": "over 50", "along c": "over 50"}, "hole_density_of_states_mass_mₑ": 6.5, "effective_density_of_valence_states_at_300_K_per_cm3": 4.2e+20, "valence_top_at": "Γ", "distance_to_the_next_valence_band_eV": 0.05}, "ground_state": {"method": "r²SCAN", "program": "dft", "energy_above_hull_meV_per_atom": 71, "magnetic_order": "none"}, "notes_on_the_results": {"notes": ["Holes, whose edge lies at Γ: 1.09 mₑ along b, 58 along a and 220 along c, with a harmonic mean of 3.18. Their density-of-states mass, with all bands and valleys, is 6.53 mₑ. At the edge's own wavevector, the next band lies 0.07 eV lower. Among the states within 0.1 eV of the edge, that vertical distance falls to about 0.05 eV."]}, "run_times": {"this_property": ["r²SCAN single point with band energies, 5 runs (27 atoms, 24 k-points): from 18 s (bands at 39 k-points) to 57 s (bands at 320 k-points) on 16 vCPUs, summing to 3.7 min.", "r²SCAN single point with band energies (27 atoms, 24 k-points, bands at 1 k-point): 23 s on 4 vCPUs (AMD EPYC).", "BoltzTraP2, band interpolation and Boltzmann transport (27 atoms, 8 bands, 453 irreducible k-points): 6 s on 4 vCPUs (AMD EPYC).", "Together these used 61 vCPU-minutes."]}}